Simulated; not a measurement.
{"formula": "La6AuSn2", "space_group": "P-62m", "property": "magnetic moments under pressure", "method": {"name": "r²SCAN, from cells of slightly less and more volume with the shape and atoms relaxed, at 0 K", "program": "dft", "known_error": "In our tests of r²SCAN on three strongly magnetic metals, the net moment's fall with pressure was within 12% of the measured one in two of them, but three times too small in YFe₂, and in 29 crystals whose d ln m/d ln V was 1 or more, another meta-GGA found no magnetic order in half, and typically differed by a factor of two in the rest."}, "notes": ["The values leave out spin–orbit coupling.", "The remaining notes are on the crystal's structure and ground state.", "r²SCAN can give a metal moments that are too large, or that the real one lacks, and can choose the wrong order."], "structure": {"cell": {"a": 8.709, "c": 4.542}, "sites": [["La", "3f", 0.4125, 0, 0], ["La", "3g", 0.7524, 0, 0.5], ["Au", "1a", 0, 0, 0], ["Sn", "2d", "1/3", "2/3", 0.5]], "relaxed_in": "r²SCAN", "starting_structure": "a calculated one from the Alexandria database"}, "values": {"log_moment_slope_with_log_volume": 1.04, "hydrostatic_bulk_modulus_GPa": 46.3}, "ground_state": {"method": "r²SCAN", "program": "dft", "energy_above_hull_meV_per_atom": 14, "magnetic_order": "ferromagnetic"}, "notes_on_the_results": {"notes": ["With 2% less and more volume (steps of 0.02 in ln V), and the shape and atoms relaxed, in the same magnetic order, the pressure changes by +0.96 and −0.89 GPa, which is a bulk modulus of 46.3 GPa. Each 1% of volume changes a by 0.36% and c by 0.28%.", "The integral of the spin density's size, which is 0.49 μB per atom, changes by −2.13% when squeezed and by +2.05% when stretched, so d ln m/d ln V is 1.04. The net moment changes by −0.023 and +0.026 μB per formula unit."]}, "run_times": {"this_property": ["r²SCAN relaxation in a fixed cell, 7 runs (9 atoms, 396 k-points, spin-polarised): from 34 s (2 steps) to 76 s (3 steps) on 16 vCPUs (AMD EPYC), summing to 6.2 min."]}}